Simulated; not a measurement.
{"property": "formation energy and charge levels of a defect in a 2D semiconductor or insulator", "host": "monolayer WSe₂ (2H)", "formula": "WSe2", "defect": "Re on a site of W beside a vacancy on a site of Se", "symbol": "Re_W–v_Se", "series": ["Atoms on a site of W, beside a vacancy on a site of Se, in monolayer WSe₂, with what is put in changing", "Monolayers with Re on the site of a cation beside a vacancy on the site of an anion, with the host changing"], "method": "Plane-wave PAW DFT in our DFT code, on a free-standing monolayer that repeats only in its plane, with no symmetry and no vibrations. r²SCAN+rVV10 made 73 rough relaxations in a cell of 48 sites at one k-point, from different sites, remade bonds, random moves and net spins, and from the lowest neutral shapes among 120 relaxations in the learned potential PET-MAD and in another. r²SCAN+rVV10 relaxed the lowest few at each charge in the main cell of 108 sites at Γ, and HSE06, which has no dispersion here, relaxed the lowest few of those, and each charge's shape at the next. r²SCAN+rVV10 also tried HSE06's lowest. rev-vdW-DF2 relaxed only r²SCAN+rVV10's lowest, or failing that HSE06's. Each of these three functionals has its own lattice, which is held. Forces were brought under 0.025 eV/Å. The charges from −2 to +2 were tried. The screened hybrid is a single point on HSE06's structure. It is r²SCAN with a share of exact exchange that follows the sheet's calculated screening, from 6% at short range to 100% at long range. Spin–orbit coupling is only in the values that name it, which are single points with any moment along the normal. Each listed charge's lowest state in the main cell was tested by our DFT code's search for lower electronic states. A charged cell is corrected to a lone defect by our own form of the dielectric-slab correction (after Komsa and others, Phys. Rev. X 4, 031044), with r²SCAN+rVV10's static polarisabilities and the far atoms' potentials.", "lab_check_and_known_error": "This kind missed its lab check for levels, sites and ionisation energies, and passed it for the type of doping. The levels were measured by tunnelling in Mo and W dichalcogenides on substrates, while these sheets are free, and are themselves uncertain by 0.1 to 0.35 eV. With spin–orbit shifts added, HSE06's one-electron levels missed 21 measured depths by 0.30 eV on average (14% of the gap, against a mark of 10%), mostly by being shallower, and ordered 87% of clearly different pairs rightly. Its charge transition levels missed 12 by 0.29 eV (15%), the screened hybrid's by 0.27 (14%), and both ordered only 55% rightly. HSE06 had the measured type of doping in 24 of 26 cases, and the site, shape or spin in 10 of 14, some of them measured on thicker crystals, and two hosts' ionisation energies missed by 3% on average. Before doubtful measurements were set aside those were 25 of 29, 10 of 15 and, for three hosts, 6%. No formation energy was checked against a measurement. In r²SCAN+rVV10, and mostly in Mo and W dichalcogenides, a cell about twice as large moved formation energies and levels by 0.02 eV on average (under 1% of the mean energy or gap), though a shallow carrier's can move by 0.2. In that functional VASP repeated 49 formation energies to 0.02 eV on average (0.7% of their mean size), and 99 levels to under 0.01 eV (0.3% of the gap). In 59 cases from across this kind, a search with three times the starts found an HSE06 state that was over 0.1 eV lower (4% of a typical gap) at 10 of 195 charges, by up to 0.85 eV, though at none in a Mo or W dichalcogenide.", "definitions": "A defect counts as named while its guests stay near their sites and no other atom leaves its own by most of a bond. Other defects of the same atoms, such as swaps, weren't searched in full. Charge transition levels are thermodynamic, between the lowest shapes and spins found at each charge, and include the weakly screened energy of charging a sheet in vacuum. Of the band gaps, only the screened hybrid's and G₀W₀'s have that energy too, so a level just beyond another method's edge (a negative depth) can be inside a free sheet's gap. The screened hybrid's depths can be a few tenths of an eV too large, as its gap is mostly wider than G₀W₀'s and lacks spin–orbit coupling. A substrate or a dielectric would narrow the gap, and make donors and acceptors shallower. A carrier spreads over the cell if its mean weight on the outer half of the atoms is over 60% of that on all. A charge that is only such a carrier isn't counted, and a method that doesn't hold a charge has no value for its levels. A defect that is positive at mid-gap acts as a donor, and one that is negative as an acceptor, while a neutral one may still be a deep trap. There two charges are given where a level lies within 0.1 eV, and a neutral defect's spread carrier counts as given up. The screening length is 2π times the in-plane polarisability. One-electron levels are Kohn–Sham eigenvalues above that method's valence band, aligned by the far atoms with no charge correction. They're among the ten bands on either side of the last filled one, less those that spread over the cell. Without spin or spin–orbit coupling each holds two electrons. HSE06's solid reservoirs have r²SCAN+rVV10's cells, which are scaled to its own minimum unless they hold layers, chains or molecules. In a limit that is rich in one of the host's elements, the monolayer sets the other's, and no further compound is considered. A method in which the monolayer is unstable against its elements has no such limits. Heights count from the bent sheet, and nearest atoms are in Å from the defect's middle, with z along the normal. Moments are Hirshfeld's. A small v is a vacancy.", "notes": ["HSE06 suits metals poorly, so its formation energies that rest on metallic Re are less sure, though the levels don't rest on that. In HSE06, r²SCAN+rVV10 and rev-vdW-DF2 that metal has a cohesion of about 6.8, 8.0 and 8.1 eV an atom.", "At the charge +2, r²SCAN+rVV10 didn't hold a further hole at the defect.", "In r²SCAN+rVV10 the level to the charge -2 lies well inside the conduction band, and isn't listed."], "host_values": {"lattice_constants_Å": {"HSE06": [3.287], "r²SCAN+rVV10": [3.299], "rev-vdW-DF2": [3.304]}, "bonds_in_HSE06_Å": {"W–Se": [2.52]}, "band_gap_eV": {"HSE06": 2.08, "screened hybrid": 2.58, "r²SCAN+rVV10": 1.7, "rev-vdW-DF2": 1.6, "r²SCAN+rVV10 with spin–orbit coupling": 1.41, "G₀W₀ from r²SCAN, on HSE06's structure": 2.35}, "valence_band_from_the_vacuum_eV": {"HSE06": -5.47, "screened hybrid": -5.77, "r²SCAN+rVV10": -5.34, "rev-vdW-DF2": -5.31, "r²SCAN+rVV10 with spin–orbit coupling": -5.09}, "static_screening_length_in_r²SCAN+rVV10_Å": 44.1, "formation_energy_eV_per_formula_unit": {"HSE06": -1.94, "r²SCAN+rVV10": -1.62, "rev-vdW-DF2": -1.48}}, "formation_energy_when_neutral_eV": {"from hcp Re, bcc W and solid Se (P3_121)": {"HSE06": 3.64, "r²SCAN+rVV10": 3.71, "rev-vdW-DF2": 3.56}, "on the two limits": "They are lower bounds, since a guest's own compounds with the host's elements may form first, which can raise them by several eV.", "W-rich, with Re from hcp Re": {"HSE06": 2.67, "r²SCAN+rVV10": 2.89, "rev-vdW-DF2": 2.82}, "Se-rich, with Re from hcp Re": {"HSE06": 1.7, "r²SCAN+rVV10": 2.08, "rev-vdW-DF2": 2.08}}, "energy_to_part_it_into_its_two_neutral_defects_eV": {"HSE06": 0.77, "r²SCAN+rVV10": 0.75, "rev-vdW-DF2": 0.69}, "charge_with_the_Fermi_level_at_mid_gap": {"HSE06": "0", "screened hybrid": "0", "r²SCAN+rVV10": "0", "rev-vdW-DF2": "0"}, "charges_stable_within_the_gap": {"HSE06": [1, 0, -1], "screened hybrid": [1, 0, -1]}, "charge_transition_levels": [{"transition": "(+1/0)", "from_the_vacuum_eV": {"HSE06": -5.05, "screened hybrid": -5.07, "r²SCAN+rVV10": -5.06, "rev-vdW-DF2": -5.02, "r²SCAN+rVV10 with spin–orbit coupling": -5.03}, "above_the_valence_band_eV": {"HSE06": 0.42, "screened hybrid": 0.7, "r²SCAN+rVV10": 0.28, "rev-vdW-DF2": 0.3, "r²SCAN+rVV10 with spin–orbit coupling": 0.06}, "below_the_conduction_band_eV": {"HSE06": 1.65, "screened hybrid": 1.88, "r²SCAN+rVV10": 1.42, "rev-vdW-DF2": 1.3, "r²SCAN+rVV10 with spin–orbit coupling": 1.35}}, {"transition": "(0/-1)", "from_the_vacuum_eV": {"HSE06": -3.92, "screened hybrid": -3.92, "r²SCAN+rVV10": -3.95, "rev-vdW-DF2": -4.04, "r²SCAN+rVV10 with spin–orbit coupling": -3.94}, "above_the_valence_band_eV": {"HSE06": 1.56, "screened hybrid": 1.84, "r²SCAN+rVV10": 1.4, "rev-vdW-DF2": 1.27, "r²SCAN+rVV10 with spin–orbit coupling": 1.15}, "below_the_conduction_band_eV": {"HSE06": 0.52, "screened hybrid": 0.73, "r²SCAN+rVV10": 0.3, "rev-vdW-DF2": 0.33, "r²SCAN+rVV10 with spin–orbit coupling": 0.26}}], "agreement_of_the_methods": "HSE06, r²SCAN+rVV10 and rev-vdW-DF2 agree on the sign of the formation energy from the elements, and span 0.15 eV, or 4% of the largest. HSE06, screened hybrid, r²SCAN+rVV10 and rev-vdW-DF2 agree on its charge at mid-gap. From the vacuum, the 4 functionals' (+1/0) levels span 0.05 eV, or 2% of HSE06's gap. From the vacuum, the 4 functionals' (0/-1) levels span 0.12 eV, or 6% of HSE06's gap.", "states": [{"charge": 1, "method": "HSE06", "net_spin_μB": 0, "structure": "One Re lies 0.07 Å along the normal and 0.13 Å sideways from a site of W, with 5 Se at 2.46, 2.49 (×2) and 2.51 (×2) Å and 6 W at 3.06 (×2), 3.25 (×2) and 3.36 (×2) Å. A site of Se is empty, and around it W–W is 3.09 Å, against 3.29 Å in the perfect sheet. The two sites are 2.52 Å apart.", "Bader_charges_e": ["Re +0.46"], "one_electron_levels_in_the_gap_eV": {"HSE06": ["1.13: empty, 42% on W, 29% on Re, 28% on Se", "1.42: empty, 59% on W, 32% on Se, 8% on Re"], "r²SCAN+rVV10 with spin–orbit coupling": ["0.50 (×2): empty", "0.83 (×2): empty", "1.26 (×2): empty"]}, "charge_correction_eV": 0.73, "nearest_atoms": ["Re 0.00 -0.88 -0.14", "Se 1.56 -1.84 1.57", "Se -1.56 -1.84 1.57", "Se 0.00 0.87 -1.87", "Se 1.60 -1.95 -1.72", "Se -1.60 -1.95 -1.72", "W -1.55 1.76 -0.13", "W 1.55 1.76 -0.13", "Se -1.59 3.62 1.58", "Se 1.59 3.62 1.58", "Se 3.17 0.88 1.59", "Se -3.18 0.88 1.59", "W 1.63 -3.82 -0.03", "W 3.24 -1.00 -0.07", "W -3.24 -1.00 -0.07", "W -1.63 -3.82 -0.03"]}, {"charge": 0, "method": "HSE06", "net_spin_μB": 1, "structure": "One Re lies 0.12 Å along the normal from a site of W, with 5 Se at 2.48 (×3) and 2.50 (×2) Å and 6 W at 3.16 (×2), 3.26 (×2) and 3.29 (×2) Å. A site of Se is empty, and around it W–W is 3.00 Å, against 3.29 Å in the perfect sheet. The two sites are 2.52 Å apart.", "largest_moments_μB": ["Re 0.57", "W 0.18", "W 0.17"], "Bader_charges_e": ["Re +0.52"], "one_electron_levels_in_the_gap_eV": {"HSE06": ["0.43: up, filled, 48% on W, 30% on Se, 23% on Re", "1.71: up, empty, 58% on W, 31% on Se, 11% on Re", "1.59: down, empty, 41% on W, 30% on Re, 29% on Se", "1.91: down, empty, 56% on W, 34% on Se, 11% on Re"], "r²SCAN+rVV10 with spin–orbit coupling": ["0.30: filled", "0.92: empty", "1.11: empty", "1.28: empty"]}, "nearest_atoms": ["Re 0.00 -0.93 -0.19", "Se -1.56 -1.81 1.55", "Se 1.56 -1.81 1.55", "Se 0.00 0.89 -1.86", "Se 1.65 -1.92 -1.76", "Se -1.65 -1.92 -1.76", "W 1.50 1.85 -0.12", "W -1.50 1.85 -0.12", "Se -3.15 0.94 1.58", "Se 3.15 0.94 1.58", "Se -1.57 3.69 1.60", "Se 1.57 3.69 1.60", "W 3.25 -0.95 -0.07", "W -3.25 -0.95 -0.07", "W 1.63 -3.78 -0.05", "W -1.63 -3.79 -0.05"]}, {"charge": -1, "method": "HSE06", "net_spin_μB": 0, "structure": "One Re lies 0.16 Å along the normal from a site of W, with 5 Se at 2.46 (×3) and 2.49 (×2) Å and 6 W at 3.24 Å. A site of Se is empty, and around it W–W is 2.86 Å, against 3.29 Å in the perfect sheet. The two sites are 2.52 Å apart. Of the host's atoms, these have drawn together: W–W from 3.29 to 2.86 Å.", "Bader_charges_e": ["Re +0.51"], "one_electron_levels_in_the_gap_eV": {"HSE06": ["0.84: up, filled, 42% on W, 29% on Re, 29% on Se", "0.84: down, filled, 42% on W, 29% on Re, 29% on Se"], "r²SCAN+rVV10 with spin–orbit coupling": ["0.68 (×2): filled"]}, "charge_correction_eV": 0.75, "nearest_atoms": ["Re 0.00 -0.96 -0.25", "Se -1.54 -1.79 1.53", "Se 1.54 -1.79 1.53", "Se 1.67 -1.91 -1.79", "Se -1.67 -1.91 -1.79", "Se 0.00 0.90 -1.87", "W 1.43 1.94 -0.12", "W -1.43 1.94 -0.12", "Se 3.11 0.98 1.56", "Se -3.11 0.98 1.56", "Se 1.55 3.75 1.62", "Se -1.55 3.75 1.62", "W 1.63 -3.76 -0.07", "W 3.24 -0.94 -0.08", "W -3.24 -0.94 -0.08", "W -1.64 -3.76 -0.07"], "next_states_found": [{"higher_by_eV": {"HSE06": 0.17}, "net_spin_μB": 2, "structure": "One Re lies 0.10 Å along the normal and 0.05 Å sideways from a site of W, with 5 Se at 2.48 (×3) and 2.49 (×2) Å and 6 W at 3.17 (×2) and 3.29 (×4) Å. A site of Se is empty, and around it W–W is 3.18 Å, against 3.29 Å in the perfect sheet. The two sites are 2.52 Å apart."}]}], "lowest_neutral_shapes_of_the_search": [{"method": "r²SCAN+rVV10, roughly, in the small cell", "above_the_lowest_eV": 0.0, "net_spin_μB": 1, "structure": "One Re lies 0.11 Å along the normal from a site of W, with 5 Se at 2.49 (×3) and 2.51 (×2) Å and 6 W at 3.18 (×2), 3.27 (×2) and 3.31 (×2) Å. A site of Se is empty, and around it W–W is 3.01 Å, against 3.30 Å in the perfect sheet. The two sites are 2.53 Å apart."}, {"method": "r²SCAN+rVV10, roughly, in the small cell", "above_the_lowest_eV": 2.07, "net_spin_μB": 1, "structure": "One Se lies 1.39 Å inwards and 0.05 Å sideways from a site of Se, with 1 Re at 2.33 Å and 2 W at 2.34 Å. One Re lies 0.06 Å along the normal and 0.46 Å sideways from a site of W, with 5 Se at 2.33, 2.45 (×2) and 2.47 (×2) Å and 4 W at 2.93 (×2) and 3.29 (×2) Å. A site of Se is empty, and around it W–W is 3.96 Å, against 3.30 Å in the perfect sheet."}], "run_times": ["r²SCAN+rVV10 single point in our DFT code (48 atoms): 18 s on 4 vCPUs (AMD EPYC).", "r²SCAN+rVV10 rough relaxations of the search, up to eight in turn, in our DFT code, 17 runs (47 atoms): 83 to 3,521 s each on 4 vCPUs (AMD EPYC, Intel Xeon).", "relaxations with a learned potential, and not DFT (47 atoms): 5 s on one shared H100.", "relaxations with the learned potential PET-MAD, and not DFT (47 atoms): 125 s on 16 vCPUs (AMD EPYC).", "r²SCAN+rVV10 single point in our DFT code, 5 runs (107 to 108 atoms): 36 to 93 s each on 16 vCPUs (AMD EPYC).", "r²SCAN+rVV10 relaxation in our DFT code, 7 runs (107 atoms): 85 to 337 s each on 16 vCPUs (AMD EPYC, Intel Xeon).", "HSE06 single point in our DFT code (108 atoms): 14 s on one H200.", "HSE06 relaxation in our DFT code, 5 runs (107 atoms): 16 to 30 s each on one H200.", "HSE06 search for a lower electronic state in our DFT code, 3 runs (107 atoms): 37 to 60 s each on one H200.", "r²SCAN+rVV10 search for a lower electronic state in our DFT code, 3 runs (107 atoms): 293 to 525 s each on 16 vCPUs (AMD EPYC).", "screened hybrid single point in our DFT code (108 atoms): 24 s on one H100.", "screened hybrid single point with a search for a lower electronic state in our DFT code, 3 runs (107 atoms): 40 to 91 s each on one H200.", "rev-vdW-DF2 single point in our DFT code (108 atoms): 27 s on 16 vCPUs (AMD EPYC).", "rev-vdW-DF2 relaxation with a search for a lower electronic state in our DFT code, 3 runs (107 atoms): 81 to 199 s each on 16 vCPUs (AMD EPYC).", "r²SCAN+rVV10 spin–orbit single point in our DFT code (108 atoms): 14 s on one H100.", "r²SCAN+rVV10 spin–orbit single point with a search for a lower electronic state in our DFT code, 3 runs (107 atoms): 17 to 35 s each on one H200."]}